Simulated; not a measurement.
{"series": "Knocking atoms off amorphous HfO₂ with 6.7 OH per nm², then modified (added HCl: 1 in the cell, or 0.8 per nm²), along the normal", "what_changes": "the kicked atoms", "about": "These values are gathered from the members' own records, and the series may have further members that aren't given here. A pair of members is compared in the methods that have both. The methods disagree on it if two put it in opposite orders, each by more than any stated margin, and it's otherwise too close to tell if one is within that margin. Signs are counted likewise. A percentage is null where the mean size is within the margin. Agreement between methods doesn't show that they're right.", "quantities": [{"quantity": "the least kick that takes it off, in eV", "methods_and_checks": ["Molecular dynamics in r²SCAN in VASP, on few k-points, with each threshold found to within 3%. Where surfaces are compared, each has one site, chosen for its few bonds to the host, and beside a foreign atom if any is. It needn't be the easiest site. A group's atoms all get the same velocity, and the threshold for a recoil of just one of them could be quite different. A sample was searched again in other functionals. Three thresholds in r²SCAN were checked against electron-beam damage. A threshold's largest part is the energy to free an atom, which was checked by 24 elements' cohesive energies, without zero-point or spin–orbit terms. In r²SCAN those are a mean of 0.36 eV (6%) off, and the differences between elements 0.51 eV (25%), of which 94% have the right sign. The three thresholds meet the marks that were set beforehand, and those differences miss theirs, of 20%. Neither check has a surface of this sort, so it's unchecked."], "members": [{"member": "Cl from atom 100, with 1 bond to Hf", "note": "Its own record lists doubts.", "r²SCAN": 6.57}, {"member": "HfCl from atom 81, with 6 bonds to O", "note": "HfClO(OH) leaves. After a weaker kick it comes back while moving fast sideways, and might then bounce off. Its own record lists doubts.", "r²SCAN": 19.9}, {"member": "H₂O from atom 96, with 1 bond to Hf", "note": "Its own record lists doubts.", "r²SCAN": 1.88}]}, {"quantity": "the frozen removal energy, in eV", "methods_and_checks": ["In VASP, on few k-points. The energy to take the kicked atoms far away with every atom frozen, theirs and the slab's, as single points on the r²SCAN structure. The slab and the free atoms are each neutral, and each the lowest that a few starting spins led to. The other methods start from r²SCAN's electronic states, and only rVV10 has long-range dispersion. Nothing relaxes, so it's more than a desorption energy. It can't be measured."], "members": [{"member": "Cl from atom 100, with 1 bond to Hf", "note": "Its own record lists doubts.", "r²SCAN": 5.75, "r²SCAN+rVV10": 5.85, "PBEsol": 5.79, "RPBE": 5.27, "HSE06": 5.68}, {"member": "HfCl from atom 81, with 6 bonds to O", "note": "Its own record lists doubts.", "r²SCAN": 21.04, "r²SCAN+rVV10": 21.5, "PBEsol": 20.88, "RPBE": 18.47, "HSE06": 21.03}, {"member": "H₂O from atom 96, with 1 bond to Hf", "note": "Its own record lists doubts.", "r²SCAN": 2.23, "r²SCAN+rVV10": 2.36, "PBEsol": 2.2, "RPBE": 1.49, "HSE06": 2.08}], "agreement": {"margin": 0.1, "all methods": {"on_each_member's_sign": {"agree": 3, "disagree": 0}, "on_each_pair's_order": {"agree": 3, "disagree": 0}}, "r²SCAN+rVV10 against r²SCAN": {"on_each_member's_sign": {"agree": 3, "disagree": 0}, "on_each_pair's_order": {"agree": 3, "disagree": 0}, "mean_difference": 0.23, "mean_absolute_difference_as_percent_of_the_mean_size": 2.4, "mean_absolute_difference_in_changes_between_members_as_percent_of_their_mean_size": 1.9}, "PBEsol against r²SCAN": {"on_each_member's_sign": {"agree": 3, "disagree": 0}, "on_each_pair's_order": {"agree": 3, "disagree": 0}, "mean_difference": -0.05, "mean_absolute_difference_as_percent_of_the_mean_size": 0.8, "mean_absolute_difference_in_changes_between_members_as_percent_of_their_mean_size": 1.1}, "RPBE against r²SCAN": {"on_each_member's_sign": {"agree": 3, "disagree": 0}, "on_each_pair's_order": {"agree": 3, "disagree": 0}, "mean_difference": -1.26, "mean_absolute_difference_as_percent_of_the_mean_size": 13.1, "mean_absolute_difference_in_changes_between_members_as_percent_of_their_mean_size": 11.1}, "HSE06 against r²SCAN": {"on_each_member's_sign": {"agree": 3, "disagree": 0}, "on_each_pair's_order": {"agree": 3, "disagree": 0}, "mean_difference": -0.0767, "mean_absolute_difference_as_percent_of_the_mean_size": 0.8, "mean_absolute_difference_in_changes_between_members_as_percent_of_their_mean_size": 0.7}}}]}